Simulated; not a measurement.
{"formula": "Hf2ZrB6", "space_group": "P6/mmm", "property": "orbital make-up of the electronic states", "method": {"name": "r²SCAN, with Löwdin's projections of the states", "program": "our DFT code", "known_error": "In our tests on 61 crystals, our DFT code and VASP agreed within 0.05 eV on a centre and 1 point on a share nine times in ten, but another choice of orbitals often changes a share by 10 to 60% of itself, and typically moves a centre by 0.1 eV, or by 0.3 for an early metal's d and 0.7 for a metal's p."}, "notes": ["Our DFT code projects the states on free atoms' orbitals, made orthogonal by Löwdin's method, and our own script averages over energy, so counts and shares are approximate.", "A shell's centre is the mean energy of the middle 80% of its filled states, over all its element's atoms, and its marks are the means around their 10% and 90% points. Its count includes its share of the bonds, so a formally empty shell has one too.", "Energies are from the Fermi level, and states are counted down to −17 eV. A shell may have gaps between its marks, so its centre is a mean and needn't be a level. Weight in a distant band can pull a mark far out, and the centre too.", "Densities of states are of both spins, and are converged to about 5%, except beside narrow peaks and in dips. Those at the Fermi level are averaged over about 0.1 eV, so beside a steep edge they take in its tail.", "The rest of the states lies in shells that aren't named, such as most elements' outer s, or in no orbital, as between the atoms. Most metals' empty p shells aren't projected on, so their neighbours' counts and shares take in part of that weight.", "These states are calculated without spin–orbit coupling, which would split Hf 5d."], "structure": {"cell": {"a": 5.451, "c": 3.503}, "sites": [["Hf", "2c", "1/3", "2/3", 0], ["Zr", "1a", 0, 0, 0], ["B", "6k", 0.3346, 0, 0.5]], "relaxed_in": "r²SCAN", "starting_structure": "a calculated one from the Alexandria database"}, "values": {"filled_shells": {"Hf 5d": {"electrons_per_atom": 3.0, "centre_eV": -4.21, "lower_mark_eV": -10.0, "upper_mark_eV": -1.4}, "Zr 4d": {"electrons_per_atom": 3.0, "centre_eV": -4.0, "lower_mark_eV": -9.5, "upper_mark_eV": -1.3}, "B 2p": {"electrons_per_atom": 2.5, "centre_eV": -5.21, "lower_mark_eV": -9.8, "upper_mark_eV": -2.7}}, "states_at_the_fermi_level_per_eV_per_atom": 0.083, "mean_states_per_eV_per_atom_in_ranges_from_the_fermi_level": {"−1.5 to 0 eV": 0.099, "−0.3 to 0 eV": 0.065, "0 to 0.3 eV": 0.11, "0 to 1.5 eV": 0.2}, "shares_at_the_fermi_level_percent": {"Hf 5d": 45, "B 2p": 26, "Zr 4d": 26, "the rest": 3}, "states_at_the_fermi_level_per_eV_per_atom_of_its_element": {"Hf 5d": 0.17, "Zr 4d": 0.19, "B 2p": 0.032}}, "ground_state": {"method": "r²SCAN", "program": "our DFT code", "energy_above_hull_meV_per_atom": 1, "magnetic_order": "none"}, "notes_on_the_results": {"notes": ["Within 1.5 eV of the Fermi level the density of states, per eV and atom and averaged over about 0.1 eV, is highest (0.41) at the upper end of that range. Within 1.5 eV of the Fermi level it is lowest (0.048) at −0.40 eV."]}, "run_times": {"this_property": ["Our DFT code, r²SCAN single point with density of states (9 atoms, 640 k-points, 3,724-point k-mesh for the density of states): 25 s on 4 vCPUs (AMD EPYC)."]}}